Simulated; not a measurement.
{"formula": "Fe2MnSi", "space_group": "Fm-3m", "property": "relaxed structure and ground state", "method": {"name": "revPBE+D3", "program": "dft", "in_general": "The crystal is relaxed with density functional theory in a plane-wave PAW code, using revPBE+D3, with spin. That is revPBE, a GGA functional, with the D3(BJ) correction for dispersion forces. DFT starts from a learned potential's guess (PET-MAD or PET-OMat) where that lies near the starting structure, and from the starting structure too where the guess goes far. A few collinear magnetic orders are tried wherever a moment survives, and the relaxation keeps the starting symmetry unless such an order lowers it. All this is at 0 K, for perfectly ordered crystals, without zero-point energy, spin–orbit coupling or a Hubbard U."}, "caution": "Some of these results are doubtful; see the notes after them.", "structure": {"cell": {"a": 5.522}, "sites": [["Fe", "8c", 0.25, 0.25, 0.25], ["Mn", "4a", 0, 0, 0], ["Si", "4b", 0.5, 0.5, 0.5]], "relaxed_in": "revPBE+D3", "starting_structure": "a calculated one from the Materials Project", "before_relaxation": {"space_group": "Fm-3m", "cell": {"a": 5.547}, "sites": [["Fe", "8c", 0.25, 0.25, 0.25], ["Mn", "4a", 0, 0, 0], ["Si", "4b", 0.5, 0.5, 0.5]]}}, "values": {"volume_Å3_per_atom": 10.52, "density_g_per_cm3": 7.68, "formation_energy_eV_per_atom": -0.466, "band_gap_eV": 0.0, "magnetic_order": "antiferromagnetic", "net_spin_moment_μB_per_formula_unit": 0.0, "largest_atomic_spin_moment_μB": 2.41}, "notes_on_the_results": {"notes": ["Relaxed Fe₂MnSi: space group Fm-3m, 4 atoms in the primitive cell, 10.52 Å³ per atom, 7.68 g/cm³", "Neighbours: Fe has 4 Mn at 2.39 Å, 4 Si at 2.39 Å and 6 Fe at 2.76 Å. Mn has 8 Fe at 2.39 Å and 6 Si at 2.76 Å. Si has 8 Fe at 2.39 Å and 6 Mn at 2.76 Å. The shortest Mn–Mn distance is 3.90 Å and Si–Si 3.90 Å.", "Formation energy: −0.466 eV per atom, from ferromagnetic bcc Fe (space group Im-3m), antiferromagnetic γ-Mn (space group I4/mmm, not its usual form) and Si (space group Fd-3m).", "Magnetism: antiferromagnetic, with no net moment. Spins are opposed in 1/4 of the Fe–Mn pairs at 2.39 Å and in half of the Fe–Fe pairs at 2.76 Å. The moments within atomic spheres, whose radii are about 0.4 of each atom's shortest bond and so grow with it, are Fe ±0.56, Mn ±2.41 μB.", "This is the lowest state found from 14 collinear starts. On the structure relaxed from parallel spins, rougher runs with fewer k-points give the states these energies in meV per Fe or Mn atom, by the share of Mn–Mn pairs that are opposed: this order (half at 3.90 Å and all at 5.52 Å), −6.3; parallel, 0; half at 3.90 Å and 2/3 at 5.52 Å, +12.7; 2/3 at 3.90 Å and none at 5.52 Å, +30. With each relaxed and with the full k-points, this state lies 9.7 meV per Fe or Mn atom below parallel spins. The list leaves out the state without moments, which lies at +302.", "This order shifts atoms by up to 0.02 Å, which is averaged out in the structure above.", "Band gap (revPBE+D3): none, so it is a metal. The density of states at the Fermi level, averaged over about 0.1 eV, is 0.77 per eV per atom."]}, "run_times": {"this_calculation": ["revPBE+D3 single point, 14 runs: from 4 s (4 atoms, 6×6×6 k-mesh, spin-polarised) to 13 s (8 atoms, 512 k-points, spin-polarised, light settings) on 4 vCPUs (Intel Xeon), summing to 93 s.", "revPBE+D3 single point, 2 runs (spin-polarised): 16 s (8 atoms, 2,916 k-points) and 42 s (16 atoms, 540 k-points) on 16 vCPUs.", "revPBE+D3 relaxation, 5 runs (spin-polarised): from 7 s (4 atoms, 1,024 k-points, 5 steps) to 54 s (8 atoms, 490 k-points, 9 steps) on 4 vCPUs (Intel Xeon), summing to 1.9 min.", "revPBE+D3 relaxation, 2 runs (spin-polarised): 5 s (8 atoms, 500 k-points, 5 steps) and 13 s (16 atoms, 240 k-points, 9 steps) on 16 vCPUs (AMD EPYC).", "revPBE+D3 single point, 3 runs (spin-polarised, light settings): from 4 s (4 atoms, 9×9×9 k-mesh) to 22 s (8 atoms, 512 k-points) on 4 vCPUs (Intel Xeon), summing to 31 s.", "revPBE+D3 single point (16 atoms, 256 k-points, spin-polarised, light settings): 12 s on 16 vCPUs (AMD EPYC).", "revPBE+D3 single point with band energies (8 atoms, 2,916 k-points, bands at 300 k-points, spin-polarised): 10 s on 16 vCPUs (AMD EPYC).", "s-dftd3, D3 dispersion energies at several volumes (4 atoms): 1 s on 4 vCPUs (Intel Xeon).", "Together these used 42 vCPU-minutes."]}}